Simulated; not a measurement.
{"formula": "NiPS3", "space_group": "C2/m", "property": "effective masses", "method": {"name": "r²SCAN+rVV10 without spin–orbit coupling or phonons, as the bare bands' conductivity masses, averaged over each edge's carriers at 300 K", "program": "The DFT code and BoltzTraP2 26.3.1", "known_error": "We have no test on magnets or on bands as narrow as its electrons', whose masses depend strongly on the functional, and whose real carriers often hop as small polarons."}, "notes": ["The layers lie in the ab plane.", "A carrier's mass is the harmonic mean over directions.", "The distance to the next band is the least at one k-point, among the states within 0.1 eV of the edge.", "The moments are held in their order, which a real crystal may have lost at 300 K. Another order, even of nearly the same energy, can halve or double a heavy mass.", "The remaining notes are on the crystal's structure and ground state.", "Without a U, the gap in r²SCAN+rVV10 of a compound with moments on an open d shell can be several times too narrow.", "r²SCAN+rVV10 can choose the wrong magnetic order, or give one to a crystal that really has none."], "caution": "Some of these results are doubtful; see the notes after them.", "structure": {"cell": {"a": 5.806, "b": 10.053, "c": 6.628, "beta": 106.89}, "sites": [["Ni", "4g", 0, 0.1666, 0], ["P", "4i", 0.4423, 0, 0.8295], ["S", "4i", 0.2385, 0, 0.241], ["S", "8j", 0.2516, 0.3288, 0.2403]], "relaxed_in": "r²SCAN+rVV10", "starting_structure": "a calculated one from the Materials Project"}, "values": {"electron_mass_mₑ": 3.5, "electron_masses_by_direction_mₑ": {"at 18° from the normal to the bc plane": 2.5, "along b": 3.0, "at 18° from c": 7.5}, "electron_mass_within_layers_mₑ": 3.1, "electron_density_of_states_mass_mₑ": 4.7, "effective_density_of_conduction_states_at_300_K_per_cm3": 2.6e+20, "distance_to_the_next_conduction_band_of_its_spin_eV": 0.01, "hole_mass_mₑ": 1.9, "hole_masses_by_direction_mₑ": {"at 28° from the normal to the bc plane": 1.4, "along b": 1.4, "at 28° from c": 6.9}, "hole_mass_within_layers_mₑ": 1.8, "hole_density_of_states_mass_mₑ": 3.6, "effective_density_of_valence_states_at_300_K_per_cm3": 1.7e+20, "distance_to_the_next_valence_band_of_its_spin_eV": 0.0}, "ground_state": {"method": "r²SCAN+rVV10", "program": "dft", "energy_above_hull_meV_per_atom": 0, "magnetic_order": "antiferromagnetic"}, "notes_on_the_results": {"notes": ["The gap of these bands, 1.54 eV, is well under HSE06's, 2.94, but HSE06 can overstate the gaps of such compounds, so either may be the nearer.", "The magnetic cell is twice as large as the crystal's primitive cell. That folds the bands, so the next band can be the same one, brought from another wavevector."]}, "run_times": {"this_property": ["r²SCAN+rVV10 single point with band energies, 7 runs (20 atoms, 96 k-points, spin-polarised): from 18 s (bands at 1 k-point) to 2.3 min (bands at 320 k-points) on 16 vCPUs, summing to 8.5 min.", "BoltzTraP2, band interpolation and Boltzmann transport (20 atoms, 16 bands, 657 irreducible k-points): 30 s on 4 vCPUs (AMD EPYC).", "Together these used 2.3 vCPU-hours."]}}